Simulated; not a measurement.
{"formula": "Cs4KReO6", "space_group": "C2/m", "property": "Bader charges", "method": {"name": "r²SCAN, with Bader's analysis of the density", "program": "our DFT code", "known_error": "In our tests on over 100 crystals, our DFT code's and VASP's mean charges of an element differed by 0.01 e in the median, and by about 0.3 e at most, in perchlorates, where our DFT code's match a calculation with all the electrons."}, "notes": ["A Bader charge is not an oxidation state: in a salt it's usually smaller, and in an alloy it also counts how the atoms share the space.", "Our own script averages the atoms' charges, and gives any maximum of the density on a bond between two like atoms of a non-metal or metalloid to those atoms.", "The values leave out spin–orbit coupling.", "The remaining notes are on the crystal's structure and ground state.", "The gap in r²SCAN is typically 20 to 30% too narrow, by our tests."], "values": {"mean_charges_e": {"Cs": 0.83, "K": 0.85, "Re": 3.07, "O": -1.21}, "mean_basin_volumes_Å3": {"Cs": 32.3, "K": 21.3, "Re": 8.9, "O": 15.4}}, "structure": {"cell": {"a": 6.894, "b": 12.022, "c": 6.651, "beta": 114.14}, "sites": [["Cs", "4g", 0, 0.3332, 0], ["Cs", "4h", 0, 0.1665, 0.5], ["K", "2a", 0, 0, 0], ["Re", "2d", 0, 0.5, 0.5], ["O", "4i", 0.3393, 0, 0.6732], ["O", "8j", 0.1819, 0.3891, 0.6866]], "relaxed_in": "r²SCAN", "starting_structure": "a calculated one from the Open Quantum Materials Database"}, "ground_state": {"method": "r²SCAN", "program": "our DFT code", "energy_above_hull_meV_per_atom": 14, "magnetic_order": "none"}, "run_times": {"this_property": ["Our DFT code, r²SCAN single point with Bader charges (12 atoms, 180 k-points): 49 s on 4 vCPUs (Intel Xeon)."]}}